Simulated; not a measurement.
{"material": "β-AlGaO₃/β-Al₁.₂₅Ga₀.₇₅O₃ on β-Al₁.₂₅Ga₀.₇₅O₃(010)", "family": "junctions of β-Ga₂O₃'s alloys", "design": {"substrate": "beta-Al1.25Ga0.75O3", "face": "010", "first": "beta-AlGaO3", "second": "beta-Al1.25Ga0.75O3"}, "junction": "β-AlGaO₃/β-Al₁.₂₅Ga₀.₇₅O₃ on β-Al₁.₂₅Ga₀.₇₅O₃(010)", "structure": "β-gallia", "substrate": "β-Al₁.₂₅Ga₀.₇₅O₃", "face": "(010)", "method": {"program": "dft", "version": "0.2.0 for most permittivities and relaxations of superlattices", "settings": "PAW at 520 eV. Each layer is relaxed in r²SCAN as a strained bulk crystal. Its band edges are those of a dielectric-dependent hybrid, which is PBE0 with its share of exact exchange set once to the inverse of the layer's electronic permittivity in r²SCAN. r²SCAN adds the shifts from a finer k-mesh and from spin–orbit coupling. The potentials at the atoms of an r²SCAN superlattice line up the two layers, whose middles are held while the interfaces relax, and the barriers are the mean of its two interfaces'."}, "check_against_measurements": {"summary": "The barrier for electrons was compared with 10 measured junctions of β-(Al,Ga)₂O₃ on β-Ga₂O₃ (Bhuiyan et al., 2020, 2021 and 2023; Wakabayashi et al., 2018), each a valence offset from photoemission plus measured gaps, with up to 52% Al, which was rounded to eighths. Its mean error was 0.07 eV in a value and 0.12 eV in a change between two junctions, but nine of the ten come from one laboratory and are uncertain by 0.15 to 0.2 eV, and four are on (100), which isn't offered here since its calculated value depends by up to 0.2 eV on where the alloy's cell is cut. The barrier for holes, on which the type of alignment rests, failed its check, and the face's effect, alloys with In or more Al, other substrates and the gaps are unchecked.", "properties": {"barrier for electrons": {"bar": "met", "least_change_taken_as_resolved": "0.2 eV"}}, "failed": {"barrier for holes": "an error in a change of 0.133 eV, against a bar of 0.06 and 0.125 for predicting no change"}}, "warnings": "An alloy is one small ordered cell, the interfaces are undoped, and the atoms don't vibrate. Whether a layer could be grown, or would relax its strain, separate or take another structure, is untested.", "definitions": "The barrier for electrons is the second layer's conduction edge less the first's, and that for holes is the first's valence edge less the second's. Of the four methods, the last is the result, and the only one that the check against measurements speaks of. The substrate only sets the lattice in the plane. Strain is positive under tension, against a lattice that in an alloy is interpolated linearly between calculated ones.", "barriers_from_the_first_layer_into_the_second_eV": {"r²SCAN": {"electrons": 0.197, "holes": -0.007}, "HSE06": {"electrons": 0.182, "holes": 0.004}, "dielectric-dependent hybrid": {"electrons": 0.213, "holes": 0.071}, "that hybrid with spin–orbit coupling": {"electrons": 0.213, "holes": 0.071}}, "calculated_alignment": "between straddling and staggered, as one barrier is under 0.1 eV", "layers": [{"material": "β-AlGaO₃", "is_an_ordered_model_of_an_alloy": true, "strains_along_the_cell_vectors_in_the_plane_percent": [-0.42, -0.47], "principal_strains_in_the_plane_percent": [-0.48, -0.41], "strain_along_the_growth_percent": -0.53, "mean_bonds_A": {"Al–O": 1.923, "Ga–O in tetrahedra": 1.836}, "electronic_permittivity_r2scan": 3.33, "share_of_exact_exchange": 0.3, "orbitals_of_the_edges_r2scan": {"valence": {"O 2p": 0.981, "Ga 4p": 0.007}, "conduction": {"O 2s": 0.312, "O 2p": 0.059, "Al 3s": 0.194, "Ga 4s": 0.427, "Ga 4p": 0.007}}, "gap_eV": {"r²SCAN": 4.044, "HSE06": 5.192, "dielectric-dependent hybrid": 6.453, "that hybrid with spin–orbit coupling": 6.453}, "structure_before_relaxing_A": {"symbols": ["O", "O", "O", "O", "O", "O", "O", "O", "O", "O", "O", "O", "Al", "Al", "Al", "Al", "Ga", "Ga", "Ga", "Ga"], "cell": [[5.69, 0.0, 0.0], [-2.888699, 11.621361, 0.0], [0.0, 0.0, 2.982045]], "positions": [[0.149265, 1.917525, 0.0], [2.703725, 2.010496, 0.0], [0.029535, 5.764195, 0.0], [2.771766, 5.857166, 0.0], [0.097576, 9.610866, 0.0], [2.652036, 9.703837, 0.0], [4.216115, 0.046485, 1.491022], [1.541925, 3.800185, 1.491022], [4.096386, 3.893156, 1.491022], [-1.295085, 7.728205, 1.491022], [1.259375, 7.821176, 1.491022], [-1.414815, 11.574876, 1.491022], [2.921182, 3.951263, 0.0], [-0.119882, 7.670099, 0.0], [1.324468, 1.859418, 1.491022], [1.476833, 9.761944, 1.491022], [4.263567, 1.045923, 0.0], [-1.462266, 10.575439, 0.0], [-0.017917, 4.764758, 1.491022], [2.819217, 6.856603, 1.491022]]}, "structure_after_relaxing_A": {"symbols": ["O", "O", "O", "O", "O", "O", "O", "O", "O", "O", "O", "O", "Al", "Al", "Al", "Al", "Ga", "Ga", "Ga", "Ga"], "cell": [[5.69, 0.0, 0.0], [-2.888699, 11.621361, 0.0], [0.0, 0.0, 2.958317]], "positions": [[0.187214, 1.922965, -0.0], [2.686785, 2.033755, -0.0], [0.024201, 5.830264, -0.0], [2.777099, 5.791097, 0.0], [0.114515, 9.587606, -0.0], [2.614087, 9.698396, -0.0], [4.221449, -0.019583, 1.479158], [1.558865, 3.776925, 1.479158], [4.058436, 3.887715, 1.479158], [-1.257136, 7.733646, 1.479158], [1.242436, 7.844436, 1.479158], [-1.420148, 11.640945, 1.479158], [2.898901, 3.944881, -0.0], [-0.097601, 7.67648, -0.0], [1.346749, 1.8658, 1.479158], [1.454552, 9.755562, 1.479158], [4.27202, 1.055076, -0.0], [-1.47072, 10.566286, -0.0], [-0.02637, 4.755605, 1.479158], [2.827671, 6.865757, 1.479158]]}}, {"material": "β-Al₁.₂₅Ga₀.₇₅O₃", "is_an_ordered_model_of_an_alloy": true, "strains_along_the_cell_vectors_in_the_plane_percent": [0.0, 0.0], "principal_strains_in_the_plane_percent": [0.0, 0.0], "strain_along_the_growth_percent": -0.57, "mean_bonds_A": {"Al–O": 1.927, "Al–O in tetrahedra": 1.781, "Ga–O in tetrahedra": 1.835}, "electronic_permittivity_r2scan": 3.24, "share_of_exact_exchange": 0.308, "orbitals_of_the_edges_r2scan": {"valence": {"O 2p": 0.981, "Al 3p": 0.006, "Ga 4p": 0.006}, "conduction": {"O 2s": 0.307, "O 2p": 0.067, "Al 3s": 0.23, "Al 3p": 0.005, "Ga 4s": 0.38, "Ga 4p": 0.01}}, "gap_eV": {"r²SCAN": 4.235, "HSE06": 5.377, "dielectric-dependent hybrid": 6.737, "that hybrid with spin–orbit coupling": 6.737}, "structure_before_relaxing_A": {"symbols": ["O", "O", "O", "O", "O", "O", "O", "O", "O", "O", "O", "O", "Al", "Al", "Al", "Al", "Al", "Ga", "Ga", "Ga"], "cell": [[5.69, 0.0, 0.0], [-2.888699, 11.621361, 0.0], [0.0, 0.0, 2.958]], "positions": [[0.149265, 1.917525, 0.0], [2.703725, 2.010496, 0.0], [0.029535, 5.764195, 0.0], [2.771766, 5.857166, 0.0], [0.097576, 9.610866, 0.0], [2.652036, 9.703837, 0.0], [4.216115, 0.046485, 1.479], [1.541925, 3.800185, 1.479], [4.096386, 3.893156, 1.479], [-1.295085, 7.728205, 1.479], [1.259375, 7.821176, 1.479], [-1.414815, 11.574876, 1.479], [2.921182, 3.951263, 0.0], [-0.119882, 7.670099, 0.0], [1.324468, 1.859418, 1.479], [1.476833, 9.761944, 1.479], [4.263567, 1.045923, 0.0], [-1.462266, 10.575439, 0.0], [-0.017917, 4.764758, 1.479], [2.819217, 6.856603, 1.479]]}, "structure_after_relaxing_A": {"symbols": ["O", "O", "O", "O", "O", "O", "O", "O", "O", "O", "O", "O", "Al", "Al", "Al", "Al", "Al", "Ga", "Ga", "Ga"], "cell": [[5.69, 0.0, 0.0], [-2.888699, 11.621361, 0.0], [0.0, 0.0, 2.941221]], "positions": [[0.150549, 1.861105, 0.0], [2.727478, 1.99908, 0.0], [0.030215, 5.834666, 0.0], [2.775337, 5.778003, 0.0], [0.118045, 9.607314, 0.0], [2.59778, 9.730571, 0.0], [4.224219, 0.06163, 1.47061], [1.553228, 3.747979, 1.47061], [4.06484, 3.881593, 1.47061], [-1.25871, 7.746146, 1.47061], [1.246968, 7.859788, 1.47061], [-1.407403, 11.629872, 1.47061], [2.903118, 3.918399, 0.0], [-0.085425, 7.684966, 0.0], [1.33373, 1.841917, 1.47061], [1.442617, 9.802208, 1.47061], [4.267083, 1.048556, 0.0], [-1.47638, 10.563052, 0.0], [-0.021766, 4.75101, 1.47061], [2.827485, 6.865759, 1.47061]]}}], "superlattice": {"thicknesses_A": {"β-Al₁.₂₅Ga₀.₇₅O₃": 10.3, "β-AlGaO₃": 10.4}, "atoms_held": [2, 5, 9, 12, 16, 19, 22, 25, 29, 32, 36, 39, 44, 47, 50, 53, 58, 61, 64, 67, 71, 74, 78, 81, 85, 88, 93, 96, 100, 103, 107, 110, 113, 116, 121, 124, 127, 130, 135, 138], "structure_before_relaxing_A": {"symbols": ["O", "O", "O", "O", "O", "O", "O", "O", "O", "O", "O", "O", "O", "O", "O", "O", "O", "O", "O", "O", "O", "O", "O", "O", "O", "O", "O", "O", "O", "O", "O", "O", "O", "O", "O", "O", "O", "O", "O", "O", "O", "O", "Al", "Al", "Al", "Al", "Al", "Al", "Al", "Al", "Al", "Al", "Al", "Al", "Al", "Al", "Al", "Al", "Al", "Al", "Ga", "Ga", "Ga", "Ga", "Ga", "Ga", "Ga", "Ga", "Ga", "Ga", "O", "O", "O", "O", "O", "O", "O", "O", "O", "O", "O", "O", "O", "O", "O", "O", "O", "O", "O", "O", "O", "O", "O", "O", "O", "O", "O", "O", "O", "O", "O", "O", "O", "O", "O", "O", "O", "O", "O", "O", "O", "O", "Al", "Al", "Al", "Al", "Al", "Al", "Al", "Al", "Al", "Al", "Al", "Al", "Al", "Al", "Ga", "Ga", "Ga", "Ga", "Ga", "Ga", "Ga", "Ga", "Ga", "Ga", "Ga", "Ga", "Ga", "Ga"], "cell": [[5.69, 0.0, 0.0], [-2.888699, 11.621361, 0.0], [0.0, 0.0, 20.648383]], "positions": [[0.150549, 1.861105, 0.0], [0.150549, 1.861105, 2.941221], [0.150549, 1.861105, 5.882442], [0.150549, 1.861105, 8.823663], [2.727478, 1.99908, 2.941221], [2.727478, 1.99908, 5.882442], [2.727478, 1.99908, 8.823663], [0.030215, 5.834666, 0.0], [0.030215, 5.834666, 2.941221], [0.030215, 5.834666, 5.882442], [0.030215, 5.834666, 8.823663], [2.775337, 5.778003, 2.941221], [2.775337, 5.778003, 5.882442], [2.775337, 5.778003, 8.823663], [0.118045, 9.607314, 0.0], [0.118045, 9.607314, 2.941221], [0.118045, 9.607314, 5.882442], [0.118045, 9.607314, 8.823663], [2.59778, 9.730571, 2.941221], [2.59778, 9.730571, 5.882442], [2.59778, 9.730571, 8.823663], [4.224219, 0.06163, 1.47061], [4.224219, 0.06163, 4.411831], [4.224219, 0.06163, 7.353052], [1.553228, 3.747979, 1.47061], [1.553228, 3.747979, 4.411831], [1.553228, 3.747979, 7.353052], [1.553228, 3.747979, 10.294273], [4.06484, 3.881593, 1.47061], [4.06484, 3.881593, 4.411831], [4.06484, 3.881593, 7.353052], [-1.25871, 7.746146, 1.47061], [-1.25871, 7.746146, 4.411831], [-1.25871, 7.746146, 7.353052], [-1.25871, 7.746146, 10.294273], [1.246968, 7.859788, 1.47061], [1.246968, 7.859788, 4.411831], [1.246968, 7.859788, 7.353052], [1.481296, 0.008511, 1.47061], [1.481296, 0.008511, 4.411831], [1.481296, 0.008511, 7.353052], [1.481296, 0.008511, 10.294273], [2.903118, 3.918399, 0.0], [2.903118, 3.918399, 2.941221], [2.903118, 3.918399, 5.882442], [2.903118, 3.918399, 8.823663], [-0.085425, 7.684966, 2.941221], [-0.085425, 7.684966, 5.882442], [-0.085425, 7.684966, 8.823663], [1.33373, 1.841917, 1.47061], [1.33373, 1.841917, 4.411831], [1.33373, 1.841917, 7.353052], [1.442617, 9.802208, 1.47061], [1.442617, 9.802208, 4.411831], [1.442617, 9.802208, 7.353052], [1.442617, 9.802208, 10.294273], [4.267083, 1.048556, 0.0], [4.267083, 1.048556, 2.941221], [4.267083, 1.048556, 5.882442], [4.267083, 1.048556, 8.823663], [-1.47638, 10.563052, 2.941221], [-1.47638, 10.563052, 5.882442], [-1.47638, 10.563052, 8.823663], [-0.021766, 4.75101, 1.47061], [-0.021766, 4.75101, 4.411831], [-0.021766, 4.75101, 7.353052], [2.827485, 6.865759, 1.47061], [2.827485, 6.865759, 4.411831], [2.827485, 6.865759, 7.353052], [2.827485, 6.865759, 10.294273], [0.187214, 1.922965, 11.773432], [0.187214, 1.922965, 14.731749], [0.187214, 1.922965, 17.690066], [2.686785, 2.033755, 11.773432], [2.686785, 2.033755, 14.731749], [2.686785, 2.033755, 17.690066], [2.686785, 2.033755, 0.0], [0.024201, 5.830264, 11.773432], [0.024201, 5.830264, 14.731749], [0.024201, 5.830264, 17.690066], [2.777099, 5.791097, 11.773432], [2.777099, 5.791097, 14.731749], [2.777099, 5.791097, 17.690066], [2.777099, 5.791097, 0.0], [0.114515, 9.587606, 11.773432], [0.114515, 9.587606, 14.731749], [0.114515, 9.587606, 17.690066], [2.614087, 9.698396, 11.773432], [2.614087, 9.698396, 14.731749], [2.614087, 9.698396, 17.690066], [2.614087, 9.698396, 0.0], [1.33275, 11.601778, 10.294273], [1.33275, 11.601778, 13.25259], [1.33275, 11.601778, 16.210907], [1.33275, 11.601778, 19.169224], [1.558865, 3.776925, 13.25259], [1.558865, 3.776925, 16.210907], [1.558865, 3.776925, 19.169224], [4.058436, 3.887715, 10.294273], [4.058436, 3.887715, 13.25259], [4.058436, 3.887715, 16.210907], [4.058436, 3.887715, 19.169224], [-1.257136, 7.733646, 13.25259], [-1.257136, 7.733646, 16.210907], [-1.257136, 7.733646, 19.169224], [1.242436, 7.844436, 10.294273], [1.242436, 7.844436, 13.25259], [1.242436, 7.844436, 16.210907], [1.242436, 7.844436, 19.169224], [1.468551, 0.019584, 13.25259], [1.468551, 0.019584, 16.210907], [1.468551, 0.019584, 19.169224], [2.898901, 3.944881, 11.773432], [2.898901, 3.944881, 14.731749], [2.898901, 3.944881, 17.690066], [-0.097601, 7.67648, 11.773432], [-0.097601, 7.67648, 14.731749], [-0.097601, 7.67648, 17.690066], [-0.097601, 7.67648, 0.0], [1.346749, 1.8658, 10.294273], [1.346749, 1.8658, 13.25259], [1.346749, 1.8658, 16.210907], [1.346749, 1.8658, 19.169224], [1.454552, 9.755562, 13.25259], [1.454552, 9.755562, 16.210907], [1.454552, 9.755562, 19.169224], [4.27202, 1.055076, 11.773432], [4.27202, 1.055076, 14.731749], [4.27202, 1.055076, 17.690066], [-1.47072, 10.566286, 11.773432], [-1.47072, 10.566286, 14.731749], [-1.47072, 10.566286, 17.690066], [-1.47072, 10.566286, 0.0], [-0.02637, 4.755605, 10.294273], [-0.02637, 4.755605, 13.25259], [-0.02637, 4.755605, 16.210907], [-0.02637, 4.755605, 19.169224], [2.827671, 6.865757, 13.25259], [2.827671, 6.865757, 16.210907], [2.827671, 6.865757, 19.169224]]}, "structure_after_relaxing_A": {"symbols": ["O", "O", "O", "O", "O", "O", "O", "O", "O", "O", "O", "O", "O", "O", "O", "O", "O", "O", "O", "O", "O", "O", "O", "O", "O", "O", "O", "O", "O", "O", "O", "O", "O", "O", "O", "O", "O", "O", "O", "O", "O", "O", "Al", "Al", "Al", "Al", "Al", "Al", "Al", "Al", "Al", "Al", "Al", "Al", "Al", "Al", "Al", "Al", "Al", "Al", "Ga", "Ga", "Ga", "Ga", "Ga", "Ga", "Ga", "Ga", "Ga", "Ga", "O", "O", "O", "O", "O", "O", "O", "O", "O", "O", "O", "O", "O", "O", "O", "O", "O", "O", "O", "O", "O", "O", "O", "O", "O", "O", "O", "O", "O", "O", "O", "O", "O", "O", "O", "O", "O", "O", "O", "O", "O", "O", "Al", "Al", "Al", "Al", "Al", "Al", "Al", "Al", "Al", "Al", "Al", "Al", "Al", "Al", "Ga", "Ga", "Ga", "Ga", "Ga", "Ga", "Ga", "Ga", "Ga", "Ga", "Ga", "Ga", "Ga", "Ga"], "cell": [[5.69, 0.0, 0.0], [-2.888699, 11.621361, 0.0], [0.0, 0.0, 20.648383]], "positions": [[0.151425, 1.863806, -0.006354], [0.151683, 1.860139, 2.939185], [0.150549, 1.861105, 5.882442], [0.151175, 1.865097, 8.824874], [2.728306, 1.998702, 2.938035], [2.727478, 1.99908, 5.882442], [2.729821, 2.001001, 8.830125], [0.028407, 5.831372, -0.007306], [0.030284, 5.831654, 2.939077], [0.030215, 5.834666, 5.882442], [0.028423, 5.832547, 8.826652], [2.775582, 5.777579, 2.939986], [2.775337, 5.778003, 5.882442], [2.777106, 5.781682, 8.824676], [0.116039, 9.597031, -0.002585], [0.117666, 9.606737, 2.939299], [0.118045, 9.607314, 5.882442], [0.116255, 9.597828, 8.822199], [2.599288, 9.730462, 2.940584], [2.59778, 9.730571, 5.882442], [2.607057, 9.711586, 8.820376], [4.226652, 0.059304, 1.477427], [4.224219, 0.06163, 4.411831], [4.226063, 0.058704, 7.34524], [1.554174, 3.746726, 1.467156], [1.553228, 3.747979, 4.411831], [1.553856, 3.74735, 7.352611], [1.555915, 3.76218, 10.286441], [4.064511, 3.880625, 1.46379], [4.06484, 3.881593, 4.411831], [4.064846, 3.880116, 7.35624], [-1.258193, 7.739834, 1.469623], [-1.25871, 7.746146, 4.411831], [-1.258494, 7.741981, 7.351187], [-1.257606, 7.739193, 10.298436], [1.245526, 7.855959, 1.469909], [1.246968, 7.859788, 4.411831], [1.245327, 7.856491, 7.351425], [1.481847, 0.007952, 1.45872], [1.481296, 0.008511, 4.411831], [1.481224, 0.007527, 7.359113], [1.475453, 0.013447, 10.310693], [2.902844, 3.924521, -0.009865], [2.903765, 3.919272, 2.937983], [2.903118, 3.918399, 5.882442], [2.902329, 3.925195, 8.828773], [-0.086172, 7.683259, 2.939946], [-0.085425, 7.684966, 5.882442], [-0.090426, 7.681046, 8.823155], [1.334241, 1.84261, 1.468694], [1.33373, 1.841917, 4.411831], [1.334163, 1.842318, 7.351119], [1.444945, 9.797346, 1.467825], [1.442617, 9.802208, 4.411831], [1.444221, 9.797511, 7.354482], [1.448762, 9.777236, 10.294481], [4.268569, 1.049628, 0.013715], [4.267891, 1.047951, 2.944444], [4.267083, 1.048556, 5.882442], [4.26904, 1.051226, 8.805911], [-1.475492, 10.565696, 2.935156], [-1.47638, 10.563052, 5.882442], [-1.4744, 10.563665, 8.83551], [-0.021215, 4.75072, 1.465642], [-0.021766, 4.75101, 4.411831], [-0.021405, 4.751413, 7.354376], [2.826414, 6.8654, 1.468301], [2.827485, 6.865759, 4.411831], [2.826675, 6.867049, 7.352538], [2.827511, 6.865981, 10.297487], [0.186757, 1.917404, 11.773945], [0.187214, 1.922965, 14.731749], [0.186062, 1.915405, 17.689983], [2.685594, 2.031456, 11.77873], [2.686785, 2.033755, 14.731749], [2.686787, 2.029918, 17.68562], [2.729958, 2.000431, -0.011538], [0.026803, 5.831727, 11.776673], [0.024201, 5.830264, 14.731749], [0.026752, 5.830915, 17.68986], [2.7756, 5.78832, 11.774663], [2.777099, 5.791097, 14.731749], [2.77511, 5.788443, 17.689613], [2.776452, 5.781067, -0.005214], [0.116251, 9.595663, 11.771908], [0.114515, 9.587606, 14.731749], [0.116291, 9.593491, 17.692986], [2.605612, 9.714809, 11.770108], [2.614087, 9.698396, 14.731749], [2.605028, 9.712866, 17.6954], [2.606149, 9.711724, -0.000247], [1.334955, 11.639884, 10.232516], [1.331308, 11.606084, 13.243836], [1.33275, 11.601778, 16.210907], [1.334505, 11.63906, 19.232487], [1.558099, 3.776955, 13.251984], [1.558865, 3.776925, 16.210907], [1.555773, 3.760653, 19.179154], [4.061481, 3.884996, 10.305785], [4.058317, 3.88905, 13.255701], [4.058436, 3.887715, 16.210907], [4.060736, 3.886279, 19.160981], [-1.257395, 7.73774, 13.25103], [-1.257136, 7.733646, 16.210907], [-1.258202, 7.738259, 19.168322], [1.244839, 7.852279, 10.298949], [1.243926, 7.847772, 13.251472], [1.242436, 7.844436, 16.210907], [1.24432, 7.850837, 19.16814], [1.468566, 0.01951, 13.258491], [1.468551, 0.019584, 16.210907], [1.474697, 0.011858, 19.155853], [2.899529, 3.938693, 11.778428], [2.898901, 3.944881, 14.731749], [2.900629, 3.93769, 17.686912], [-0.09305, 7.67902, 11.773382], [-0.097601, 7.67648, 14.731749], [-0.094199, 7.67755, 17.692594], [-0.089987, 7.680331, -0.003551], [1.34087, 1.853197, 10.288379], [1.346242, 1.864666, 13.251512], [1.346749, 1.8658, 16.210907], [1.340172, 1.852284, 19.176775], [1.452704, 9.760794, 13.253539], [1.454552, 9.755562, 16.210907], [1.448418, 9.776879, 19.172889], [4.269957, 1.050255, 11.75236], [4.27202, 1.055076, 14.731749], [4.270208, 1.044784, 17.707938], [-1.47247, 10.564654, 11.785284], [-1.47072, 10.566286, 14.731749], [-1.472615, 10.56302, 17.681139], [-1.474807, 10.5628, -0.016994], [-0.023913, 4.752911, 10.301817], [-0.026564, 4.754272, 13.254262], [-0.02637, 4.755605, 16.210907], [-0.023742, 4.752178, 19.165188], [2.828249, 6.865114, 13.252208], [2.827671, 6.865757, 16.210907], [2.827049, 6.863886, 19.168878]]}}, "run_times": ["r²SCAN relaxation of a strained layer in the DFT code, 2 runs (20 atoms): 16 to 28 s each on 16 vCPUs (AMD EPYC).", "r²SCAN bands and permittivity of a strained layer in the DFT code, 2 runs (20 atoms): 49 to 115 s each on 16 vCPUs (AMD EPYC, Intel Xeon).", "r²SCAN, HSE06, dielectric-dependent hybrid and spin–orbit levels of a strained layer in the DFT code, 2 runs (20 atoms): 78 to 102 s each on 16 vCPUs (AMD EPYC).", "r²SCAN relaxation of the superlattice (140 atoms): 84 s on 16 vCPUs (AMD EPYC)."]}